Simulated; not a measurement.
{"formula": "BiAs3Se6", "space_group": "P2_1/m", "property": "lattice thermal conductivity", "of": {"temperature_K": 300}, "method": {"name": "the phonons' Boltzmann equation with three-phonon, four-phonon and isotope scattering, and wave-like tunnelling between branches, on forces from r²SCAN+rVV10", "program": "The DFT code, phono3py 4.13 and FourPhonon 1.3, with our own scripts for the force constants", "known_error": "In our tests near 300 K, some in PBEsol, crystals that were too anharmonic for this method or had imaginary modes came out at 0.3 to 4 times the measured value."}, "notes": ["Bi and As are ordered here on sites with like surroundings, over which a real sample may mix them at random. The conductivity is the ordered model's. Scattering by disorder is left out, so the disordered alloy's may be several times lower, above all where it mixes unlike masses.", "An element's sites are numbered in the order in which the structure lists them.", "Wavevectors q are in the reciprocal axes of the conventional cell.", "The vibrations are calculated without spin–orbit coupling, which can shift them with such heavy atoms.", "The remaining notes are on the crystal's structure and ground state.", "With spin–orbit coupling a gap in r²SCAN+rVV10 is usually too narrow, so it needn't be nearer the real one than the gap without."], "caution": "Some of these results are doubtful; see the notes after them.", "values": {"conductivity_W_per_m_K": null}, "structure": {"cell": {"a": 11.719, "b": 3.839, "c": 12.047, "beta": 108.46}, "sites": [["Bi", "2e", 0.1729, 0.25, 0.5016], ["As", "2e", 0.3637, 0.25, 0.9472], ["As", "2e", 0.5997, 0.25, 0.6326], ["As", "2e", 0.9162, 0.25, 0.1572], ["Se", "2e", 0.1398, 0.25, 0.9868], ["Se", "2e", 0.2478, 0.25, 0.2969], ["Se", "2e", 0.5604, 0.25, 0.8958], ["Se", "2e", 0.6031, 0.25, 0.4345], ["Se", "2e", 0.7398, 0.25, 0.2204], ["Se", "2e", 0.9836, 0.25, 0.6299]], "relaxed_in": "r²SCAN+rVV10", "starting_structure": "a calculated one from the Alexandria database"}, "ground_state": {"method": "r²SCAN+rVV10", "program": "dft", "energy_above_hull_meV_per_atom": 34, "magnetic_order": "none"}, "notes_on_the_results": {"notes": ["The conductivity isn't settled, since at 300 K the calculated widths of its phonons are on average 8.7% of their frequencies, and we trust this perturbation theory only up to 8%. The fitted force constants give no imaginary phonon.", "Much of the heat would pass by tunnelling between modes, which this method overestimates in a crystal of weakly bound layers, chains or molecules. The solution itself came to 0.72 W/(m K), as a mean over directions. That and the figures below may be far off, and count as no values. In our tests, crystals that were too anharmonic mostly came out at 0.4 to 0.9 times their measured conductivities, but CuI at 4 times. The force constants were fitted to the forces in 70 randomly displaced supercells, with Born charges found by perturbation theory with r²SCAN.", "By direction, the solution came to 0.66 W/(m K) along a, 1.22 along b and 0.23 along c, and its principal values are 0.23, 0.71 and 1.22. The lowest lies along c. The lowest isn't settled, since much of it is tunnelling between modes, which this method overestimates across weakly bound layers or chains. The middle principal value, 0.71, may be too high, since 37% of it is tunnelling between modes, which this method overestimates across weakly bound chains or molecules.", "The heat capacity is 1.56 MJ/(m³ K). In displacements as large as classical thermal motion's, the cubic forces are 19% of the harmonic ones. The strongest bonds set that figure, which says little of a loosely held atom. Over all the modes, most of which carry little heat, the phonons' widths are on average 8.7% of their frequencies. Four-phonon collisions make 12% of the scattering of those that carry the heat.", "Half of the heat is carried by phonons below 30 cm⁻¹, and nine tenths below 90, in a spectrum that reaches 257. Half is carried by free paths of over 5.7 nm, in modes that hold 1.1% of the heat capacity. Half is carried by phonons that are faster than 1.4 km/s, and half by those that live longer than 3.9 ps. These medians follow whichever modes still carry the heat, so more scattering can raise them.", "By frequency, in steps of 20 cm⁻¹ from zero, the shares of the heat are 36, 27, 17, 7, 5, 2, 1 and 1%, with 4% above 160. By branch, counted from the lowest at each wavevector, the first 6 carry 18, 17, 8, 10, 5 and 6%, and the other 54 together 35%.", "These are the 8 modes with the largest shares of the heat on this mesh of 325 wavevectors, each with its number of equivalent wavevectors, its frequency, speed and lifetime, and their joint share: branch 2 at q = (0, 0, 1/5), ×2, 7 cm⁻¹, 2.5 km/s, 46 ps, 5.2%; branch 1 at q = (0, 0, 1/5), ×2, 6 cm⁻¹, 1.8 km/s, 54 ps, 3.5%; branch 1 at q = (1/5, 0, −1/5), ×2, 9 cm⁻¹, 2.1 km/s, 34 ps, 2.9%; branch 4 at q = (0, 1/13, 0), ×2, 25 cm⁻¹, 3.4 km/s, 10 ps, 2.9%; branch 3 at q = (1/5, 0, 0), ×2, 19 cm⁻¹, 2.7 km/s, 15 ps, 2.1%; branch 2 at q = (1/5, 0, 0), ×2, 14 cm⁻¹, 2.2 km/s, 22 ps, 2.1%; branch 1 at q = (1/5, 1/13, 0), ×4, 8 cm⁻¹, 1.4 km/s, 22 ps, 1.5%; branch 6 at q = (1/5, 1/13, 0), ×4, 34 cm⁻¹, 3.0 km/s, 4.2 ps, 1.4%. The modes nearest Γ also stand for the longer waves that the mesh misses, so their shares, and those of the lowest frequencies, depend on the mesh.", "It would be 10% higher without four-phonon scattering, the same with one isotope of each element, and 2% lower by relaxation times, which treat every collision as resisting the flow. Tunnelling between modes gives 38% of it, or 0.28 W/(m K), which is left out of the shares of the heat above. Our own correction for the longest sound waves, which phono3py's mesh samples poorly, gives 9% of the conductivity. In grains of 100 nm, whose walls scatter every phonon, it is 0.65 W/(m K), or 90% as much. That includes 0.28 W/(m K) of tunnelling, which was calculated again with the walls' scattering added to the modes' widths. Of the heat in those grains, tunnelling aside, half is carried below 34 cm⁻¹ and nine tenths below 102, and the lowest three branches carry 37%. Tunnelling isn't calculated again for the mean values without four-phonon scattering and with one isotope of each element, but is held at 0.28 W/(m K).", "By the fitted force constants, the lowest optical mode at Γ is 20 cm⁻¹, with 49% of its kinetic energy on Se (18% on Se1 and 15% on Se3), 28% on Bi and 23% on As (13% on As1); and the lowest mode of the waves that double the cell, at q = (1/2, 0, 0), is 11 cm⁻¹, moving the atoms mostly along c, with 48% of its kinetic energy on Se (16% on Se6 and 12% on Se2), 35% on Bi and 17% on As (11% on As3). Under 40 cm⁻¹ the fit can be off by tens of cm⁻¹, and can hide a weak instability. A mode can be low because its atoms are heavy, so these shares needn't show which atom is held most loosely.", "At 300 K its phonons are strongly damped. Heat then also shifts their frequencies, which is left out, and can change the value by a third or more.", "A separate calculation of its harmonic spectrum, by frozen waves, found no imaginary mode at its own wavevectors.", "The remaining notes are on the crystal's structure and ground state.", "The ground state's band edges weren't searched for again with spin–orbit coupling, so its gap with that may be too wide.", "Spin–orbit coupling narrows the gap in r²SCAN+rVV10 little, if at all. In our tests on such compounds of Pb, Bi or Po, that gap was typically 20 to 30% narrower than HSE06's, which may itself be too wide."]}, "run_times": {"this_property": ["Drawing of randomly displaced supercells: 2 s on 4 vCPUs (AMD EPYC).", "r²SCAN+rVV10 single point, 74 runs: from 18 s (60 atoms, 5 k-points) to 68 s (80 atoms, 2×2×2 k-mesh) on 16 vCPUs, summing to 51 min.", "r²SCAN DFPT permittivity and Born charges with their ground state (20 atoms, 48 k-points, 144-point k-mesh for the density and further k-points of its own for the field's response): 8.1 min on 16 vCPUs (AMD EPYC).", "phono3py and FourPhonon, phonon Boltzmann transport with three-phonon scattering and randomly sampled four-phonon processes, after a fit of force constants to given forces (20 atoms, 325 three-phonon q-points): 7.7 min on 16 vCPUs (AMD EPYC).", "Together these used 18 vCPU-hours."]}}